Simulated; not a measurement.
{"formula": "Pd8GeP2", "space_group": "C2/m", "property": "plasma frequency and Fermi velocity", "method": {"name": "r²SCAN", "program": "The DFT code and BoltzTraP2 26.3.1", "known_error": "In our tests on 28 metals, its plasma frequencies missed the measured ones by 13% in the median and were mostly too high, most of all in the magnets Fe and FeSn, at 1.7 and 2.6 times the measured."}, "notes": ["BoltzTraP2 interpolated the bands from 2684 irreducible k-points. The sums over the Fermi surface are at 300 K, without spin–orbit coupling. The plasma frequency is Drude's, unscreened. All electrons are taken to have one mean free path λ, which isn't calculated. Correlations that make electrons heavier are left out."], "structure": {"cell": {"a": 14.473, "b": 4.055, "c": 5.917, "beta": 111.95}, "sites": [["Pd", "4i", 0.0917, 0, 0.4699], ["Pd", "4i", 0.1795, 0, 0.9784], ["Pd", "4i", 0.3065, 0, 0.6802], ["Pd", "4i", 0.4644, 0, 0.2036], ["Ge", "2a", 0, 0, 0], ["P", "4i", 0.3267, 0, 0.3154]], "relaxed_in": "r²SCAN", "starting_structure": "a calculated one from the Alexandria database"}, "values": {"plasma_frequency_eV": 4.29, "rms_fermi_velocity_1e5_m_per_s": 5.37, "resistivity_times_mean_free_path_1e-16_ohm_m2": 15.1, "lowest_plasma_frequency_eV": 3.46, "highest_plasma_frequency_eV": 4.74, "resistivity_times_mean_free_path_along_best_axis_1e-16_ohm_m2": 13.1, "resistivity_times_mean_free_path_along_worst_axis_1e-16_ohm_m2": 20.6}, "ground_state": {"method": "r²SCAN", "program": "dft", "energy_above_hull_meV_per_atom": 41, "magnetic_order": "none"}, "notes_on_the_results": {"notes": ["The plasma frequency is 4.74 eV along b, 4.56 at 3° from c and 3.46 at 3° from the normal to the bc plane, with a root mean square of 4.29. On their own k-mesh, these sums have 0.36 states per eV and atom at the Fermi level.", "The resistivity times λ is 13.1 × 10⁻¹⁶ Ω m² at 3° from c, 13.6 along b and 20.6 at 3° from the normal to the bc plane, with a harmonic mean of 15.1."]}, "run_times": {"this_property": ["r²SCAN single point with band energies, 9 runs (11 atoms, 336 k-points): from 13 s (bands at 137 k-points) to 32 s (bands at 1,009 k-points) on 16 vCPUs (AMD EPYC), summing to 3.5 min.", "BoltzTraP2, band interpolation and Boltzmann transport, 4 runs (11 atoms, 4 bands): from 5 s (137 irreducible k-points) to 36 s (2,684 irreducible k-points) on 4 vCPUs (AMD EPYC), summing to 54 s.", "Together these used 60 vCPU-minutes."]}}